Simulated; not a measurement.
{"formula": "ZnSiAs2", "space_group": "I-42d", "property": "the electronic and static permittivities, Born charges and optical vibrations at Γ", "method": {"name": "the dielectric response, starting from the crystal as relaxed in r²SCAN", "program": "our DFT code", "run_in": "r²SCAN", "as_run": ["Our DFT code calculated the response to a field and the vibrations at Γ by perturbation theory in r²SCAN, for the relaxed crystal. The k-mesh may be coarse for the vibrations. It wasn't refined further, since a small error in their forces would change the static permittivity by under 4%."], "by_quantity": ["birefringence: r²SCAN, of the electrons alone, at long wavelengths; in size", "refractive index: r²SCAN, of the electrons alone, at long wavelengths"], "in_general": "Perturbation theory gives the electronic permittivity and, except in most magnets, the Born charges. Where it can't take the ground state's functional, another stands in. Harmonic vibrations give the ions' part. Against measurements, r²SCAN's electronic permittivity was typically 5% off (HSE06's 2%), at worst 31% high or 66% low, and the top frequency 3%. Across 120 crystals, r²SCAN's static permittivity was typically 4% off below 20, and 21% above. Our DFT code gives the electrons' response and force constants. A repeat uses VASP. Our own scripts take slopes where runs give only forces or Berry phases, impose symmetry and sum rules, find the modes, and apply Gonze and Lee's formulas.", "caveats": ["In our tests r²SCAN's ε∞ was 7% above measurement in GaAs, but 29% in Cu₂O, whose band edge has d states."]}, "notes": ["Our DFT code calculated the response to a field and the vibrations at Γ by perturbation theory in r²SCAN, for the relaxed crystal. The k-mesh may be coarse for the vibrations. It wasn't refined further, since a small error in their forces would change the static permittivity by under 4%."], "caution": "Some of these results are doubtful; see the notes after them.", "structure": {"cell": {"a": 5.606, "c": 10.926}, "sites": [["Zn", "4a", 0, 0, 0], ["Si", "4b", 0, 0, 0.5], ["As", "8d", 0.2628, 0.25, 0.125]], "relaxed_in": "r²SCAN", "starting_structure": "a calculated one from the Materials Project"}, "values": {"electronic_permittivity": 11.02, "static_permittivity": 12.6, "refractive_index": 3.319, "birefringence": 0.034, "lowest_optical_vibration_at_Γ_in_cm⁻¹": 81, "highest_vibration_at_Γ_without_the_longitudinal_shift_in_cm⁻¹": 396, "highest_vibration_at_Γ_with_the_longitudinal_shift_in_cm⁻¹": 408}, "notes_on_the_results": {"notes": ["Electronic permittivity ε∞, with the ions held: 10.94 in the plane of a and b and 11.17 along c, with a mean of 11.02. Well below the gap and above the vibrations, the mean gives a refractive index of 3.319, and the birefringence is 0.034, with the higher index for a field along c. In r²SCAN, whose gaps are usually too narrow, the least direct gap is only 1.43 eV, so the index and the figures that follow from it may be too large. In our tests r²SCAN's ε∞ was 7% above measurement in GaAs, but 29% in Cu₂O, whose band edge has d states.", "Born charges in e, as means over directions: Zn +1.79 (principal values +1.59, +1.89 and +1.89), Si +1.87, As −1.83.", "Static permittivity, with the ions free and the cell held: 12.6 in the plane of a and b and 12.7 along c, with a mean of 12.6. Of the 1.63 that the ions add to the mean, 0.46 comes from the vibration at 396 cm⁻¹ (kinetic energy 80% Si and 20% As), 0.30 from that at 205 cm⁻¹ (60% Zn and 34% As) and 0.27 from that at 378 cm⁻¹ (72% Si and 28% As). The lowest vibration that adds 0.1 or more is at 135 cm⁻¹ (65% As, 19% Zn and 16% Si), and adds 0.12. The polar vibrations' mean frequency, weighted by what each adds and taken over inverse squares, is 246 cm⁻¹. That leaves out those under 135 cm⁻¹, which together add only 0.03.", "Optical vibrations at Γ, without the longitudinal shift, in cm⁻¹: 81* (×2), 113, 115*, 135* (×2), 200, 202, 205* (×2), 225, 232* (×2), 240, 242*, 375* (×2), 378*, 396* (×2), 396. Those marked * are infrared-active. The lowest one's kinetic energy is 51% Zn and 46% As, and the highest one's 92% Si. With the field that a long polar wave brings, the highest frequency in any direction is 408 cm⁻¹, and that vibration's kinetic energy is 78% Si and 21% As."], "on_the_method": {"caveats": ["In r²SCAN, whose gaps are usually too narrow, the least direct gap is only 1.43 eV, so the index and the figures that follow from it may be too large."]}}, "run_times": {"this_calculation": ["Our DFT code, r²SCAN DFPT Γ-point phonons, permittivity and Born charges with their ground state (8 atoms, 147 k-points, 1,560-point k-mesh for the field's response in a reduced basis): 15 min on 16 vCPUs (Intel Xeon)."]}}